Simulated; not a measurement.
{"formula": "Y2Ir2O7", "space_group": "Fd-3m", "property": "electron–phonon coupling and superconductivity", "method": {"name": "An attempt at harmonic phonons and their coupling to the electrons by linear response in r²SCAN, without spin–orbit coupling, and then at the isotropic Eliashberg equations, with an assumed μ* of 0.13, the conventional value (arXiv:cond-mat/9604124), which we take at the phonons' root mean square energy", "program": "dft", "known_error": "In our tests on 39 superconductors it gave 0.3 to 5.5 times the measured transition temperature, and typically 1.3 times, on 20 its λ was typically 1.5 times the value inferred from experiment, and a few metals that hardly superconduct, or don't, got transitions of up to 12 K."}, "notes": ["Spin–orbit coupling is left out, which may matter with Ir.", "The remaining notes are on the crystal's structure and ground state.", "Without a U, r²SCAN can turn an insulating oxide or halide with moments into a metal.", "The magnetic orders were compared without spin–orbit coupling, which is strong on Ir, and can change which is lowest.", "r²SCAN can give a metal moments that are too large, or that the real one lacks, and can choose the wrong order."], "caution": "Some of these results are doubtful; see the notes after them.", "structure": {"origin_choice": 2, "cell": {"a": 10.164}, "sites": [["Y", "16c", 0, 0, 0], ["Ir", "16d", 0.5, 0.5, 0.5], ["O", "8a", 0.125, 0.125, 0.125], ["O", "48f", 0.4128, 0.125, 0.125]], "relaxed_in": "r²SCAN", "starting_structure": "a calculated one from the Materials Project"}, "values": {"electron_phonon_coupling_lambda": null, "superconducting_temperature_K": null}, "ground_state": {"method": "r²SCAN", "program": "dft", "energy_above_hull_meV_per_atom": 0, "magnetic_order": "ferromagnetic"}, "notes_on_the_results": {"notes": ["No value is given. The ground state has moments, which a run in PBEsol didn't keep, and this calculation is of the crystal without them.", "It is a semimetal or a poor metal, with a plasma energy of 0.8 eV in r²SCAN, whose few carriers depend too much on the functional and the mesh. The run's numbers follow all the same. They may be far off.", "The DFT code relaxed the crystal again in r²SCAN, where its volume is 0.2% smaller. Linear response gave its harmonic phonons and their coupling to the electrons, on a mesh that stands for a supercell 14 Å wide. The electrons' smearing of 0.4 eV, with which the phonons were calculated, can hide a weak charge-density wave. For the sums over the Fermi surface, the phonons and their coupling were interpolated onto a much denser mesh.", "Coupling: λ = 0.30, with 0.52 states per eV per atom at r²SCAN's Fermi level. The density of states is averaged over much less than 0.1 eV, and a mean over that range differs from it. The phonons that couple have a logarithmic mean of 32.5 meV and a root mean square of 39.9 meV, so λ⟨ω²⟩ = 481 meV². That product goes inversely as the mass of the atoms that move, so it weighs light atoms most, and compares the strength of scattering only between crystals of like masses. The highest phonon is 87.4 meV.", "Phonons under 36.1 meV give half of λ. By wavevector, the 25% of the zone that couples most strongly gives half. The three lowest of the 66 branches give 6%. By the atoms that move, Y gives 0.04, Ir gives 0.04 and O gives 0.22.", "Transition: the isotropic Eliashberg equations give none down to 0.1 K with an assumed repulsion of μ* = 0.13, and 0.17 K with 0.10.", "The coupling makes the electrons 1 + λ = 1.30 times as heavy, and with that their heat capacity over the temperature is γ = 17.71 mJ/(mol K²) per formula unit. The bands alone give a plasma energy of E = 0.8 eV and a Fermi speed of v = 0.08 × 10⁶ m/s, in the mean over directions. With no isotropic transition, no gap, penetration depth or coherence length is given.", "With an eighth of the points on the mesh for the Fermi surface, λ comes out 14% higher. The density of states on the mesh for the Fermi surface is 29% below the converged one, so λ is probably about as much too low. The figure that is given for the states at the Fermi level is the converged one, and not the mesh's. The phonons' own mesh wasn't refined.", "The remaining notes are on the crystal's structure and ground state.", "The Ir ions lie on a symmetry axis and, by a rough count from the net moment, may have their d level partly filled, and no run started from a Jahn–Teller distortion that alternates from ion to ion. So r²SCAN could have missed a gap that needs such a distortion, or an order of the orbitals or charges.", "Spin–orbit coupling takes the ground state's density of states at the Fermi level from 0.25 to 0.39 per eV per atom.", "Spin–orbit coupling takes the ground state's largest spin moment from 0.50 to 0.26 μB."]}, "run_times": {"this_property": ["r²SCAN single point, 2 runs (22 atoms): 10 s (4×4×4 k-mesh) and 14 s (7×7×7 k-mesh) on 4 vCPUs (AMD EPYC).", "r²SCAN relaxation (22 atoms, 6×6×6 k-mesh, 5 steps): 11 s on 16 vCPUs (AMD EPYC).", "r²SCAN DFPT electron–phonon coupling with its ground state, Boltzmann resistivity and Eliashberg equations (22 atoms, 4×4×4 k-mesh, 2×2×2 q-mesh, 12×12×12 fine k- and q-mesh): 76 min on 60 vCPUs (Intel Xeon).", "Together these used 76 vCPU-hours."]}}